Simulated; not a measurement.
{"formula": "Mn3Co4Ge", "space_group": "I4/mmm", "property": "surface energy and work function", "of": {"face": "(1 0 1)", "terminations": ["half a plane of Co, with Ge at 0.48 Å beneath it as cut", "half a plane of Co, with Mn at 0.47 Å, Co at 0.94 Å, Mn at 1.42 Å, Co at 1.89 Å and Mn at 2.37 Å beneath it as cut"]}, "method": {"name": "r²SCAN on a slab", "program": "dft", "known_error": "In our r²SCAN tests on four faces of Fe and Ni, work functions were 0.25 to 1.0 eV too low, and Fe's mean surface energy matched measurement; other magnets' are untested."}, "notes": ["The slab was started in the crystal's magnetic order, and no other was tried at the face.", "The surface stress is rough: in our test on one face of a metal, it went from 0.8 to 1.9 N/m with the mesh and the thickness.", "The moments are sizes, for each element's outermost atoms, however deep those lie. Each is within a sphere whose radius is about 0.4 of its atom's shortest bond, so a change in that bond at the face changes the value by that alone.", "The cut leaves half of one plane on each side, and a face that ends in a whole plane can have very different values.", "The cut breaks 28.9 Mn–Co (2.45 to 2.47 Å), 20.6 Co–Co (2.84 to 2.86 Å), 12.4 Co–Ge (2.47 Å), 12.4 Mn–Ge (2.84 Å) and 8.2 Mn–Mn (2.84 Å) bonds per nm², for the two new faces together.", "The slab's two sides differ, so its energy and stress are their means, and any pair of numbers is in the order of the terminations.", "The slab is bare and stoichiometric. A learned potential (PET-OMat) chose its cut and starting positions, from which r²SCAN relaxed it, with its middle held. A reconstruction may have been missed, and no other thickness was tried.", "The remaining notes are on the crystal's structure and ground state.", "r²SCAN puts the magnetic metals Cr, Fe and Co too low in energy beside many of their compounds, so one that has been made can seem unstable, most of all where that element is among its competing phases.", "r²SCAN can give a metal moments that are too large, or that the real one lacks, and can choose the wrong order.", "r²SCAN's large moments on Mn made several metals' volumes over 5% too large in our tests."], "structure": {"cell": {"a": 4.016, "c": 11.394}, "sites": [["Mn", "2a", 0, 0, 0], ["Mn", "4e", 0, 0, 0.251], ["Co", "8g", 0, 0.5, 0.1255], ["Ge", "2b", 0, 0, 0.5]], "relaxed_in": "r²SCAN", "starting_structure": "a calculated one from the Alexandria database", "slab": {"atoms": 48, "thickness_A": 11.4, "surface_cell": {"a": 6.37, "b": 8.03, "gamma": 71.6}}}, "values": {"mean_surface_energy_J_per_m2": 2.43, "work_function_eV": [4.49, 4.07], "mean_tensile_surface_stress_averaged_over_directions_N_per_m": 0.0, "outer_atoms_move_out_from_slab_middle_A": [{"Co": -0.16}, {"Co": -0.18}], "moment_within_spheres_of_topmost_atoms_μB": [{"Co": 1.85, "Mn": {"least": 3.3, "greatest": 3.61}}, {"Co": 2.01, "Mn": 3.8}], "their_moment_within_spheres_in_the_crystal_μB": [{"Co": 1.08, "Mn": 3.09}, {"Co": 1.08, "Mn": 3.09}]}, "ground_state": {"method": "r²SCAN", "program": "dft", "energy_above_hull_meV_per_atom": 37, "magnetic_order": "ferromagnetic"}, "notes_on_the_results": {"notes": ["Another cut of this face gives 2.48 J/m², as the mean of its two sides.", "Another cut of this face gives 2.46 J/m²."]}, "run_times": {"this_property": ["The learned potential PET-OMat, first guess at the structure, which DFT may not use (8 atoms): 9 s on 4 vCPUs (AMD EPYC).", "The learned potential PET-OMat, screening and relaxations of candidate slabs, 3 runs (at most 96 atoms): from 45 s (1 face) to 1.9 min (14 faces) on 16 vCPUs, summing to 3.7 min.", "r²SCAN relaxation in a fixed cell (48 atoms, 49 k-points, spin-polarised, cell with vacuum, 6 steps): 2.9 min on 16 vCPUs (AMD EPYC).", "r²SCAN single point, 2 runs (spin-polarised): 8 s (48 atoms, 100 k-points, cell with vacuum) and 10 s (8 atoms, 3,300 k-points) on one H100 GPU.", "r²SCAN single point (8 atoms, 2,352 k-points, spin-polarised): 3.0 min on 4 vCPUs (Intel Xeon).", "r²SCAN relaxation in a fixed cell, 4 runs (spin-polarised, cell with vacuum): from 40 s (16 atoms, 81 k-points, 7 steps) to 11 min (48 atoms, 30 k-points, 9 steps) on 16 vCPUs (AMD EPYC), summing to 20 min.", "r²SCAN single point, 7 runs (spin-polarised): from 32 s (16 atoms, 196 k-points, cell with vacuum) to 6.2 min (48 atoms, 63 k-points, cell with vacuum) on 16 vCPUs (AMD EPYC), summing to 17 min.", "Together these used 12 vCPU-hours and 18 s of an H100.", "These runs were for 5 cuts of its faces together."]}}